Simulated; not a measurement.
{"material": "amorphous Ge₁₉Si₈Te₆₆Se₇", "family": "selector and phase-change alloys", "design": {"base": "Te", "second": "Ge", "second_percent": 19, "third": "Se", "third_percent": 7, "fourth": "Si", "fourth_percent": 8}, "nominal_atomic_percent": {"Ge": 19.0, "Se": 7.0, "Si": 8.0, "Te": 66.0}, "method": "One cell of this glass, which learned potentials quenched from the melt and DFT then relaxed. One cell's values scatter about the glass's. The melts were cooled under a load, which was chosen to bring six trial glasses near their measured densities. So fast a quench leaves more disorder than a real glass has, and the composition may really crystallise or unmix. The cells were relaxed in r²SCAN+rVV10 at one k-point, without spin, first by VASP and then more tightly by our DFT code, which moved this cell's atoms by up to 0.29 Å. The density, the neighbours, the spectrum and HSE06's levels are our DFT code's, of the cells as it left them. The moduli, the formation energy and any dielectric constant are VASP's, of the cells as VASP had left them. A cell counts as relaxed if no force is over 0.15 eV/Å. A learned potential proposes how the ions follow a strain or a field, and directions in which it slides are pinned. That can leave one cell's modulus a fifth too high. The moduli are Voigt's averages, an upper bound. Neighbours are counted within 0.4 Å of the sum of their covalent radii but not across four-membered rings, and their means are over the atoms. The mean bond length averages each kind of bond's median. The formation energy is from the elements' crystals and molecules, whose runs had their own cutoff and k-meshes, with no correction. The electrons' responses are plain r²SCAN's. The spectrum is our DFT code's, of independent electrons on a 2×2×2 mesh, with the empty bands raised by HSE06's shift. Tauc's line is fitted where α is 100,000 to 400,000 per cm. The index is at 1550 nm, from that spectrum alone. The index leaves out the defects' absorption, below the Tauc gap or under 0.25 eV in r²SCAN. From that cut up to the foot of the range of Tauc's fit, or to 0.2 eV above the cut if that is higher, ε₂ is capped by a curve of Tauc's form, (1 − cut/E)², which is scaled to meet the spectrum there, so that ε₂ falls to zero with no step. That shape is a choice. The cut, and the share of ε₂ that the cap keeps, are the whole glass's. A nearly gapless cell's index can be a fifth from the others'. In plain r²SCAN this cell's gap is 0.27 eV at Γ, but 0.07 eV on the spectrum's mesh, so a gap at Γ overstates its band gap.", "check_against_measurements": {"summary": "Against measurements on chalcogenide films and glasses, this method's mean error, and its root-mean-square error in a change, were: density 3% low and 4% (32 cases, and 1 with no value); Young's modulus 14% low and 20% (32 cases); index 7% high and 11% (18 cases); dielectric constant κ 4% high and 24% (8 cases, and 2 with no value); Tauc gap 22% low and 29% (27 cases). Over amorphous materials of all sorts, they were 1% high and 2% for 50 bond lengths, and 1% high and 13% for 53 coordination numbers. Between like materials the Tauc gap did no better than predicting no change. There were too few cases to judge dielectric constant κ. No formation energy or thermal conductivity was compared. The check didn't have the cap on the spectrum, or our DFT code's relaxation, spectra and levels, so the errors with those are untested.", "properties": {"density": {"bar": "met", "least_change_taken_as_resolved": "10%"}, "Young's modulus": {"bar": "missed, with an error in a change of 20%, against a bar of 13% and 44% for predicting no change", "least_change_taken_as_resolved": "22%"}, "refractive index": {"bar": "missed, with an error in a change of 11%, against a bar of 3.5% and 22% for predicting no change", "least_change_taken_as_resolved": "13%"}, "mean bond length": {"bar": "missed, with an error in a change of 2.7% among films, against a bar of 2% and 22% for predicting no change", "least_change_taken_as_resolved": "4%"}, "mean coordination number": {"bar": "missed, with an error in a change of 13% (15% among films), against a bar of 10% and 69% for predicting no change", "least_change_taken_as_resolved": "17%"}}, "failed": {"Tauc gap, between like materials": "an error in a change of 29%, against a bar of 9% and 24% for predicting no change"}}, "atoms_in_the_cell": {"Ge": 19, "Se": 7, "Si": 8, "Te": 66}, "density_g_per_cm3": 5.131, "youngs_modulus_gpa": null, "mean_coordination": 2.56, "mean_bond_length_angstrom": 2.622, "formation_energy_ev_per_atom": 0.018, "refractive_index": 3.841, "tauc_gap_ev": 0.691, "bulk_modulus_gpa": null, "shear_modulus_gpa": null, "hse06_gap_between_levels_at_gamma_ev": 0.406, "failures": ["It gave no response to a field. As VASP had left it, its gap in r²SCAN is under 0.25 eV, which is too narrow for a finite field."], "structure_from_the_learned_potential": {"cubic_cell_side_angstrom": 15.039, "positions_angstrom": {"Ge": [[2.639, 10.174, 10.573], [8.921, 10.241, 9.165], [2.566, 0.021, 4.768], [4.082, 8.064, 13.691], [4.592, 7.268, 2.278], [10.822, 13.424, 8.144], [12.245, 4.618, 9.249], [9.894, 9.72, 2.625], [9.748, 9.955, 0.052], [7.855, 5.527, 0.832], [0.445, 11.689, 4.846], [0.288, 0.444, 12.916], [2.534, 4.324, 6.742], [14.864, 14.544, 2.06], [3.451, 6.968, 9.917], [0.059, 10.107, 8.076], [0.538, 4.183, 10.861], [11.891, 4.854, 1.276], [5.696, 1.122, 6.703]], "Se": [[14.76, 12.242, 7.089], [6.286, 13.234, 13.776], [13.782, 6.239, 0.715], [11.595, 8.706, 14.247], [3.484, 0.18, 0.716], [2.417, 9.725, 8.239], [7.547, 4.843, 6.094]], "Si": [[5.978, 5.123, 7.725], [13.079, 8.399, 0.921], [11.962, 1.899, 7.497], [9.449, 4.969, 7.347], [6.55, 10.397, 3.963], [4.575, 14.803, 13.9], [8.81, 12.989, 1.857], [4.618, 11.914, 12.888]], "Te": [[9.138, 4.336, 9.764], [4.218, 6.464, 6.539], [0.921, 1.463, 3.375], [6.604, 7.835, 0.681], [0.235, 1.694, 10.097], [2.063, 4.445, 12.939], [12.915, 0.866, 0.805], [12.58, 13.744, 10.202], [11.477, 11.346, 11.136], [0.723, 9.089, 4.525], [11.095, 1.951, 9.834], [6.975, 1.156, 11.058], [13.719, 5.083, 4.992], [9.839, 5.867, 2.533], [10.821, 3.465, 5.885], [10.208, 7.344, 6.936], [12.059, 7.436, 8.996], [3.541, 10.561, 14.675], [9.234, 0.413, 2.162], [8.966, 5.231, 13.54], [2.082, 0.33, 7.305], [12.723, 14.752, 13.022], [5.03, 5.097, 3.665], [14.114, 9.874, 10.517], [14.964, 2.466, 14.626], [5.239, 2.032, 13.003], [1.905, 8.03, 11.899], [8.149, 8.432, 4.048], [10.955, 3.496, 14.29], [0.176, 9.667, 0.468], [13.59, 12.694, 3.333], [8.205, 0.854, 6.307], [5.216, 10.57, 10.849], [12.238, 8.831, 3.257], [8.003, 9.222, 13.218], [6.605, 11.682, 6.134], [1.102, 13.528, 14.987], [8.629, 12.205, 10.922], [6.818, 9.427, 7.743], [1.271, 5.733, 8.828], [10.0, 12.037, 3.815], [4.451, 5.063, 11.513], [4.997, 2.925, 8.538], [11.928, 14.769, 6.214], [13.824, 11.898, 14.497], [5.966, 3.802, 1.335], [6.925, 6.392, 9.687], [4.245, 9.333, 3.861], [10.069, 12.505, 14.758], [13.982, 8.336, 6.546], [2.624, 6.892, 0.646], [10.777, 10.91, 7.43], [1.339, 5.419, 4.427], [13.016, 3.187, 2.972], [9.798, 8.49, 11.049], [0.894, 11.975, 11.313], [9.197, 0.636, 12.706], [8.353, 14.217, 8.638], [2.774, 12.573, 4.053], [14.334, 2.917, 7.64], [4.827, 1.212, 4.266], [3.294, 13.849, 11.879], [7.702, 1.288, 0.009], [13.334, 5.198, 11.595], [6.48, 11.912, 1.91], [4.47, 14.199, 7.941]]}}, "structure_relaxed_by_dft": {"cubic_cell_side_angstrom": 15.072, "positions_angstrom": {"Ge": [[2.613, 10.075, 10.577], [8.918, 10.355, 9.29], [2.32, 14.981, 4.97], [3.823, 8.176, 14.161], [4.566, 7.372, 2.5], [10.877, 13.302, 7.873], [12.625, 5.044, 9.138], [9.825, 9.922, 2.549], [9.665, 10.288, 0.022], [7.735, 5.576, 0.693], [0.451, 11.503, 4.822], [0.404, 0.88, 13.261], [2.563, 4.252, 6.771], [14.733, 14.533, 2.066], [3.721, 7.027, 9.919], [0.106, 9.897, 8.062], [0.606, 4.203, 11.01], [11.819, 5.038, 1.18], [5.645, 0.777, 6.599]], "Se": [[14.782, 12.024, 7.059], [6.188, 13.356, 13.697], [13.64, 6.511, 0.539], [11.536, 9.138, 14.181], [3.502, 0.444, 0.516], [2.481, 9.566, 8.231], [7.741, 4.33, 6.102]], "Si": [[6.178, 4.804, 7.709], [12.986, 8.674, 0.821], [12.33, 1.668, 7.571], [9.661, 4.555, 7.351], [6.532, 10.551, 4.043], [4.515, 14.969, 13.698], [8.581, 13.268, 1.992], [4.528, 11.975, 12.907]], "Te": [[10.071, 4.064, 9.821], [4.408, 6.233, 6.607], [0.657, 1.338, 3.565], [6.411, 7.955, 0.641], [0.454, 1.662, 10.355], [2.084, 4.347, 13.159], [12.559, 0.654, 1.013], [12.623, 13.652, 9.822], [11.338, 11.973, 11.628], [0.753, 8.892, 4.537], [11.373, 1.498, 9.926], [7.158, 1.45, 10.856], [13.857, 4.817, 5.047], [9.657, 5.71, 2.513], [11.051, 3.078, 5.914], [9.929, 7.033, 6.996], [11.761, 7.609, 9.016], [3.519, 10.723, 14.834], [8.725, 0.699, 2.275], [8.962, 5.327, 13.476], [2.101, 0.192, 7.564], [12.908, 0.111, 13.413], [5.137, 5.075, 3.638], [14.201, 9.622, 10.457], [0.208, 3.089, 14.731], [5.166, 2.12, 12.632], [2.08, 7.868, 11.983], [8.029, 8.522, 3.831], [10.903, 3.559, 14.294], [0.051, 9.869, 0.303], [13.663, 12.474, 3.23], [8.097, 0.397, 5.876], [5.176, 10.504, 10.961], [12.089, 8.88, 3.174], [7.865, 9.492, 13.291], [6.926, 11.804, 6.209], [1.154, 13.802, 15.047], [8.731, 12.506, 10.918], [6.841, 9.549, 7.821], [1.482, 5.685, 8.993], [9.948, 12.211, 3.802], [5.306, 5.393, 11.337], [5.117, 2.631, 8.526], [12.315, 14.617, 6.148], [13.833, 12.211, 14.371], [5.689, 3.994, 1.122], [7.207, 6.263, 9.521], [4.293, 9.369, 4.215], [9.824, 12.878, 14.893], [14.011, 8.177, 6.517], [2.42, 7.07, 1.059], [10.859, 10.746, 7.532], [1.457, 5.268, 4.449], [13.132, 3.359, 2.765], [9.59, 8.573, 11.172], [0.752, 11.693, 11.451], [9.2, 0.779, 12.753], [8.49, 14.297, 8.455], [2.735, 12.576, 4.099], [14.711, 2.526, 7.662], [4.492, 1.232, 4.341], [3.079, 13.805, 11.901], [7.496, 1.407, 14.942], [13.418, 5.279, 11.65], [6.318, 12.105, 2.039], [4.474, 13.862, 7.82]]}}, "structure_as_vasp_had_left_it": {"cubic_cell_side_angstrom": 15.078, "positions_angstrom": {"Ge": [[2.608, 10.082, 10.598], [8.838, 10.414, 9.294], [2.401, 15.016, 4.913], [3.826, 8.137, 14.135], [4.581, 7.332, 2.475], [10.868, 13.364, 7.949], [12.578, 5.066, 9.145], [9.844, 9.87, 2.577], [9.698, 10.232, 0.043], [7.76, 5.526, 0.725], [0.455, 11.558, 4.853], [0.364, 0.792, 13.185], [2.581, 4.283, 6.778], [14.773, 14.549, 2.051], [3.678, 7.035, 9.913], [0.074, 9.955, 8.093], [0.564, 4.184, 10.983], [11.85, 4.986, 1.197], [5.71, 0.86, 6.607]], "Se": [[14.777, 12.089, 7.087], [6.202, 13.338, 13.727], [13.68, 6.449, 0.56], [11.546, 9.035, 14.212], [3.489, 0.409, 0.534], [2.449, 9.59, 8.247], [7.726, 4.452, 6.079]], "Si": [[6.172, 4.897, 7.704], [13.013, 8.609, 0.839], [12.287, 1.741, 7.53], [9.639, 4.652, 7.338], [6.552, 10.518, 4.013], [4.525, 14.956, 13.735], [8.637, 13.22, 1.986], [4.544, 11.952, 12.936]], "Te": [[9.987, 4.123, 9.81], [4.383, 6.312, 6.613], [0.783, 1.382, 3.458], [6.443, 7.891, 0.632], [0.412, 1.65, 10.284], [2.033, 4.314, 13.14], [12.588, 0.65, 0.99], [12.611, 13.71, 9.905], [11.348, 11.749, 11.451], [0.759, 8.95, 4.583], [11.325, 1.585, 9.886], [7.138, 1.415, 10.881], [13.879, 4.858, 5.02], [9.704, 5.712, 2.525], [11.056, 3.216, 5.879], [9.916, 7.137, 7.034], [11.795, 7.66, 9.044], [3.529, 10.691, 14.85], [8.78, 0.643, 2.287], [8.967, 5.284, 13.505], [2.129, 0.263, 7.499], [12.871, 0.007, 13.393], [5.126, 5.054, 3.669], [14.185, 9.68, 10.506], [0.14, 3.0, 14.661], [5.18, 2.112, 12.692], [2.027, 7.873, 11.98], [8.053, 8.482, 3.88], [10.924, 3.518, 14.312], [0.068, 9.818, 0.326], [13.672, 12.53, 3.257], [8.194, 0.508, 5.988], [5.178, 10.474, 10.988], [12.129, 8.856, 3.194], [7.876, 9.483, 13.322], [6.841, 11.816, 6.165], [1.144, 13.752, 15.037], [8.719, 12.537, 11.004], [6.766, 9.581, 7.8], [1.441, 5.694, 8.978], [9.947, 12.164, 3.838], [5.282, 5.395, 11.324], [5.123, 2.719, 8.514], [12.186, 14.68, 6.133], [13.836, 12.158, 14.403], [5.73, 3.921, 1.178], [7.188, 6.352, 9.539], [4.299, 9.356, 4.157], [9.913, 12.82, 14.915], [13.995, 8.225, 6.544], [2.433, 7.017, 1.041], [10.768, 10.826, 7.515], [1.481, 5.264, 4.417], [13.169, 3.308, 2.784], [9.611, 8.626, 11.184], [0.786, 11.742, 11.484], [9.192, 0.703, 12.736], [8.458, 14.306, 8.551], [2.755, 12.579, 4.099], [14.692, 2.553, 7.597], [4.625, 1.175, 4.286], [3.131, 13.798, 11.892], [7.526, 1.356, 14.976], [13.395, 5.278, 11.652], [6.374, 12.048, 1.987], [4.518, 13.986, 7.875]]}}, "notes_on_the_results": {"why_null": "Values of youngs_modulus_gpa, bulk_modulus_gpa and shear_modulus_gpa that aren't known to be sound are left out."}, "run_times": ["melt and quench on a learned NEP in LAMMPS, and an anneal on PET-MAD-S 1.6, 6 runs (100 atoms): 650 to 1,450 s each on 4 vCPUs (AMD EPYC, Intel Xeon).", "r²SCAN+rVV10 relaxation in our DFT code, 6 runs (100 atoms): 89 to 646 s each on 8 vCPUs (AMD EPYC, Intel Xeon).", "r²SCAN optical spectrum and HSE06 levels in our DFT code, 6 runs (100 atoms): 129 to 336 s each on 16 vCPUs (AMD EPYC, Intel Xeon)."]}